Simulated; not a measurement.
{"formula": "Ba2Pd2Ga", "space_group": "Fdd2", "property": "relaxed structure and formation energy", "method": {"name": "r²SCAN", "program": "dft", "known_error": "On alloys and other crystals with few anions or none in our tests, it missed measured formation enthalpies by 0.05 eV per atom and volumes by 1.5% on average. Its competing phases and elements may have used one too. Put on one zero, their energies agreed within 0.13 meV per atom in nine of ten, but about one magnetic run in fifty ended in another state."}, "notes": ["A learned potential took the relaxation's first steps, and DFT finished it. No distortion of lower symmetry was looked for, except any that an order of spins or orbitals brings, so the crystal may be unstable against one.", "The hull is built from a list of measured and predicted phases of these elements, in the same method. Most of those were relaxed by a learned potential and then loosely by DFT, which in a few left the potential's cell as it was.", "In our tests the cohesive energies of 22 transition metals missed by 0.4 eV per atom on average, and a compound carries its elements' errors in proportion.", "The states at the Fermi level are averaged over about 0.1 eV.", "The formation energy is relative to bcc Ba, fcc Pd (ferromagnetic in r²SCAN, unlike the real metal; the moments lower that metal by about 10 meV per Pd atom) and α-Ga."], "caution": "Some of these results are doubtful; see the notes after them.", "structure": {"cell": {"a": 10.725, "b": 16.057, "c": 6.213}, "sites": [["Ba", "16b", 0.0804, 0.1997, 0], ["Pd", "16b", 0.0908, 0.1292, 0.4929], ["Ga", "8a", 0, 0, 0.2824]], "relaxed_in": "r²SCAN", "before_relaxation": {"source": "a calculated one, made by putting other elements into a structure from the Materials Project or the Crystallography Open Database and relaxing it with the learned potential PET-OMat", "space_group": "Fdd2", "cell": {"a": 10.925, "b": 15.905, "c": 6.376}, "sites": [["Ba", "16b", 0.0812, 0.1986, 0], ["Pd", "16b", 0.0904, 0.1285, 0.4982], ["Ga", "8a", 0, 0, 0.2827]]}}, "values": {"formation_energy_eV_per_atom": -0.639, "energy_above_hull_meV_per_atom": 20, "cohesive_energy_eV_per_atom": 3.66, "band_gap_eV": 0.0, "states_at_fermi_level_per_eV_per_atom": 0.65, "unenhanced_sommerfeld_coefficient_mJ_per_K2_per_mol_of_atoms": 1.53, "density_g_per_cm3": 6.92, "volume_Å3_per_atom": 26.75, "magnetic_order": "none", "dimensions_of_bonding": 3, "is_polar": true, "nearest_neighbours_Å": {"Pd–Ga": 2.6, "Ba–Pd": 3.24}, "neighbours": {"Ba": "6 Pd at 3.24 to 3.46 Å, 4 Ga at 3.52 to 3.86 Å and 5 Ba (2 at 3.90, 2 at 3.92 and 1 at 3.98 Å)", "Pd": "2 Ga at 2.60 and 2.64 Å (151° apart), 2 Pd at 3.10 Å and 6 Ba at 3.24 to 3.46 Å", "Ga": "4 Pd (2 at 2.60 and 2 at 2.64 Å) and 8 Ba at 3.52 to 3.86 Å [icosahedron]"}, "lowest_mixture_of_other_formulas": [{"formula": "BaPdGa", "space_group": "P2_13", "share_of_atoms": 0.6, "formation_energy_eV_per_atom": -0.705, "structure_is_from": "Alexandria"}, {"formula": "BaPd", "space_group": "P6_3/mmc", "share_of_atoms": 0.4, "formation_energy_eV_per_atom": -0.589, "structure_is_from": "the Materials Project"}], "energy_above_that_mixture_meV_per_atom": 20}, "notes_on_the_results": {"notes": ["Another structure of this formula, one built by analogy with a form of Ca₂Pd₂Ga, in space group C2/c, lies 3 meV per atom above the crystal, which counts as a tie, and has nearly the same volume.", "No lower state came from starting with parallel spins. The first, coarse run had moments, which died in the relaxation."]}, "run_times": {"relaxation_and_ground_state": ["The learned potential PET-MAD, first guess at the structure, which DFT may not use (10 atoms): 9 s on 4 vCPUs (AMD EPYC).", "r²SCAN single point, 5 runs (10 atoms): from 18 s (135 k-points, light settings) to 46 s (375 k-points) on 4 vCPUs (AMD EPYC), summing to 2.8 min.", "r²SCAN relaxation (10 atoms, 144 k-points, spin-polarised, 5 steps): 29 s on 16 vCPUs (AMD EPYC).", "r²SCAN single point with band energies (10 atoms, 192 k-points, bands at 147 k-points): 24 s on 16 vCPUs (AMD EPYC).", "Together these used 26 vCPU-minutes."]}}